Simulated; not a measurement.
{"formula": "GdNiO3", "space_group": "R-3c", "property": "orbital make-up of the electronic states", "method": {"name": "r²SCAN+U (U = 2.4 eV on Ni), with Löwdin's projections of the states", "program": "our DFT code", "known_error": "In our tests on eleven compounds of Cr to Ni, VASP's U, which acts on other orbitals than our DFT code's, gave the d states 1 to 9 points more of the valence edge, in one made the lowest empty state another band's, and moved the d states' centre up by up to 0.4 eV and the anion's p down by up to 0.6 in the five where those were compared, while another choice of orbitals often changes a share by 10 to 60% of itself."}, "notes": ["Our DFT code projects the states on free atoms' orbitals, made orthogonal by Löwdin's method, and our own script averages over energy, so counts and shares are approximate.", "A shell's centre is the mean energy of the middle 80% of its filled states, over all its element's atoms, and its marks are the means around their 10% and 90% points. Its count includes its share of the bonds, so a formally empty shell has one too.", "What a shell has below the lowest energy that is counted, as in the 2s bands of N, O and F, is left out, so its count can be short.", "r²SCAN puts Gd's filled 4f states about 3 eV too high, and its empty ones too low.", "Energies are from the Fermi level, and states are counted down to −12 eV. A shell may have gaps between its marks, so its centre is a mean and needn't be a level. Weight in a distant band can pull a mark far out, and the centre too.", "The U lowers the filled states of the shell that it acts on and raises the empty ones, so these figures depend on its size.", "Densities of states are of both spins, and are converged to about 5%, except beside narrow peaks and in dips. Those at the Fermi level are averaged over about 0.1 eV, so beside a steep edge they take in its tail.", "The rest of the states lies in shells that aren't named, such as most elements' outer s, or in no orbital, as between the atoms. Most metals' empty p shells aren't projected on, so their neighbours' counts and shares take in part of that weight.", "The d shell of Gd is wide enough to take in part of the neighbours' states, so its weight in the filled states and at the Fermi level can be too high.", "These states are calculated without spin–orbit coupling, which would split Gd 4f.", "The remaining notes are on the crystal's structure and ground state.", "r²SCAN+U can choose the wrong magnetic order, or give one to a crystal that really has none."], "caution": "The crystal's structure or ground state is in some doubt; see the notes after the results.", "structure": {"cell": {"a": 5.423, "c": 12.612}, "sites": [["Gd", "6a", 0, 0, 0.25], ["Ni", "6b", 0, 0, 0], ["O", "18e", 0.4193, 0, 0.25]], "relaxed_in": "r²SCAN+U (U = 2.4 eV on Ni)", "starting_structure": "a calculated one from the Open Quantum Materials Database"}, "values": {"filled_shells": {"Gd 5d": {"electrons_per_atom": 1.2, "centre_eV": -3.58, "lower_mark_eV": -5.9, "upper_mark_eV": -1.5}, "Gd 4f": {"electrons_per_atom": 7.1, "centre_eV": -3.45, "lower_mark_eV": -3.7, "upper_mark_eV": -2.9}, "Ni 3d": {"electrons_per_atom": 8.0, "centre_eV": -3.87, "lower_mark_eV": -6.1, "upper_mark_eV": -1.5}, "O 2p": {"electrons_per_atom": 4.9, "centre_eV": -3.25, "lower_mark_eV": -5.9, "upper_mark_eV": -1.3}}, "states_at_the_fermi_level_per_eV_per_atom": 0.11, "mean_states_per_eV_per_atom_in_ranges_from_the_fermi_level": {"−1.5 to 0 eV": 0.43, "−0.3 to 0 eV": 0.099, "0 to 0.3 eV": 0.13, "0 to 1.5 eV": 0.12}, "shares_at_the_fermi_level_percent": {"O 2p": 64, "Ni 3d": 29, "Gd 5d": 2, "the rest": 5}, "states_at_the_fermi_level_per_eV_per_atom_of_its_element": {"Gd 5d": 0.011, "Gd 4f": 0.003, "Ni 3d": 0.17, "O 2p": 0.12}}, "ground_state": {"method": "r²SCAN+U", "program": "our DFT code", "energy_above_hull_meV_per_atom": 26, "magnetic_order": "ferromagnetic", "kind_of_order_is_decided_in_this_method": false}, "notes_on_the_results": {"notes": ["Within 1.5 eV of the Fermi level the density of states, per eV and atom and averaged over about 0.1 eV, is highest (1.79) at the lower end of that range. Within 1.5 eV of the Fermi level it is lowest (0.094) at −0.15 eV.", "The remaining notes are on the crystal's structure and ground state.", "The crystal lies 26 meV per atom above another structure of this formula, one from the Materials Project in space group Pnma.", "The magnetic order is undecided, since the lowest states are too close to rank with confidence.", "The Ni ions lie on a symmetry axis and, by a rough count from the net moment, may have their d level partly filled, and no run started from a Jahn–Teller distortion that alternates from ion to ion. So r²SCAN+U could have missed a gap that needs such a distortion, or an order of the orbitals or charges.", "The electrons with a U may settle in several states, and this is the lowest that a search found in this cell.", "The crystal comes out as a metal with its U, which suits insulators: a U favours moments, and an order of charges or orbitals that would open a gap can be missed."]}, "run_times": {"this_property": ["Our DFT code, r²SCAN+U single point with density of states (10 atoms, 8×8×8 k-mesh, 15×15×15 k-mesh for the density of states, spin-polarised): 38 s on 16 vCPUs (AMD EPYC)."]}}